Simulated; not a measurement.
{"formula": "Ca5SeS4", "space_group": "C2/m", "property": "point defect", "of": {"defect": "Li on Ca's site", "site": ["Ca", "4i", 0.3968, 0, 0.6038]}, "method": {"name": "HSE06 supercell at one k-point, with the atoms held where r²SCAN left them after a search in PBEsol, and corrected for its size", "program": "VASP 6.6.1, with our DFT code for the band gap and the permittivities, and pydefect 0.10.1 for the correction", "known_error": "Only two deep acceptors' levels were checked, which were 0.06 and 0.13 eV deeper than measured; it binds localised holes less deeply than our study in r²SCAN, by up to 2 eV in the widest gaps."}, "notes": ["Charges from +1 to −1 were calculated, in a supercell of 50 atoms whose images lie 10.0 Å apart. There, at one mean-value k-point, away from Γ, VASP relaxed twelve defect structures with PBEsol, and then, with r²SCAN, the best at each charge that the defect held. A relaxation stops, often at its first step in the second functional, once it is predicted to gain under 4 meV more in the first or 8 meV in the second, and that gain is counted. One that runs out of steps may have up to 50 meV left. The size correction (after Kumagai and Oba) uses a static permittivity of 10.9 to 11.0 by axis. Of three sites it is on the one that is lowest at a charge of −1, by 0.02 and 0.03 eV in PBEsol. Its other charges were started only there, and on another site its levels may differ.", "Only the nearest neighbours are listed, so longer bonds may be left out.", "The remaining notes are on the crystal's structure and ground state.", "The gap in r²SCAN is typically 20 to 30% too narrow, by our tests."], "caution": "Some of these results are doubtful; see the notes after them.", "structure": {"cell": {"a": 13.471, "b": 4.06, "c": 9.952, "beta": 119.5}, "sites": [["Ca", "2a", 0, 0, 0], ["Ca", "4i", 0.2022, 0, 0.805], ["Ca", "4i", 0.3968, 0, 0.6038], ["Se", "2c", 0, 0, 0.5], ["S", "4i", 0.2004, 0, 0.298], ["S", "4i", 0.4006, 0, 0.0993]], "relaxed_in": "r²SCAN", "starting_structure": "a calculated one from the Alexandria database"}, "values": {"host_band_gap_eV": 3.23, "stable_charges": [0, -1], "further_charges_may_be_stable": true, "transition_levels": [{"charges": "0/-1", "above_valence_band_eV": null, "below_conduction_band_eV": null}]}, "ground_state": {"method": "r²SCAN", "program": "our DFT code", "energy_above_hull_meV_per_atom": 6, "magnetic_order": "none"}, "notes_on_the_results": {"notes": ["VASP then ran HSE06 on two of the defect's structures and on the perfect cell, with the atoms held. Those are the states that were stable in r²SCAN or might become so, and the hybrid hasn't tested any other charge. The valence-band top is the perfect cell's highest level, moved by r²SCAN's step from its k-point to the true top, and the gap of 3.2 eV is HSE06's by our DFT code.", "As the Fermi level rises through the gap, the defect's charge goes from 0 to −1. (0/−1) isn't settled: at a charge of 0, the study in r²SCAN, with self-interaction taken out, traps its hole, and the hybrid binds it less than that study does, and by under 0.6 eV if at all, on a structure from that study. It isn't known whether the defect can turn positive.", "Counting from the valence-band top, the study from r²SCAN's energies, in the same gap, has (0/−1) at 0.56 eV. That study's energy at a charge of 0 isn't plain r²SCAN's, whose self-interaction tends to spread a carrier. The trapped hole's energy is taken from its orbital, as calculated in the same structure without that carrier.", "At a charge of −1, it has 4 S at 2.82 to 2.95 Å and 2 Se at 2.90 to 2.93 Å, where Ca had 4 S at 2.84 to 2.89 Å and 2 Se at 2.92 Å.", "With self-interaction taken out, the study in r²SCAN traps a hole 0.56 eV from the valence-band top, at a charge of 0. Methods can differ by half an eV or more on such a carrier, even on one structure.", "These further numbers aren't settled. A state at a charge of 0 isn't counted, since a carrier is bound less than in r²SCAN with its self-interaction taken out. If it is counted, then by HSE06's own states, at 0 and −1, (0/−1) lies 0.27 eV above the valence-band top.", "No starting structure put a second hole into the first one's distortion, so a state with two may lie lower than any here, which would deepen its level or add one.", "HSE06 often makes so wide a gap too narrow, by a few tenths of an eV or, in the widest, by over 2 eV, so levels may lie further from one edge or both than is given, and one just inside the true gap may be missed."]}, "run_times": {"this_property": ["Our DFT code, r²SCAN single point (10 atoms, 48 k-points): 5 s on 4 vCPUs (AMD EPYC).", "Our DFT code, HSE06 single point with band energies (10 atoms, 54 k-points, bands at 2 k-points): 95 s on 16 vCPUs (AMD EPYC).", "Our DFT code, r²SCAN single point with band energies (10 atoms, 108 k-points, bands at 4 k-points): 15 s on 4 vCPUs (AMD EPYC).", "Our DFT code, r²SCAN DFPT Γ-point phonons, permittivity and Born charges with their ground state (10 atoms, 48 k-points, further k-points of its own for the field's response): 38 s on 16 vCPUs (AMD EPYC).", "pydefect, finite-size charge corrections, 19 runs: 2 to 4 s each on 4 vCPUs, summing to 45 s.", "Its runs, timed or not, include those on the perfect crystal, and the semilocal search for the defect's structures."]}}